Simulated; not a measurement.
{"formula": "WN2", "space_group": "P6_422", "property": "second-order optical susceptibility", "method": {"name": "the symmetry of the structure as r²SCAN relaxed it, within 0.03 Å", "program": "dft", "known_error": "It is exact for that structure, but the relaxation can lose a weak distortion, and can't find one that the starting structure's symmetry forbids."}, "notes": ["It is zero at low frequency, since the point group allows only d₁₄ = −d₂₅, which Kleinman's symmetry forbids there. At higher frequencies d₁₄ needn't be zero.", "The values leave out spin–orbit coupling.", "The remaining notes are on the crystal's structure and ground state.", "The gap in r²SCAN is typically 20 to 30% too narrow, by our tests."], "caution": "The crystal's structure or ground state is in some doubt; see the notes after the results.", "values": {"powder_d_pm_per_V": 0.0, "largest_d_with_pump_and_harmonic_polarised_alike_pm_per_V": 0.0}, "structure": {"cell": {"a": 5.807, "c": 6.391}, "sites": [["W", "3c", 0.5, 0, 0], ["N", "6j", 0.2112, 0.4224, 0.5]], "relaxed_in": "r²SCAN", "starting_structure": "a calculated one from the Materials Project"}, "ground_state": {"method": "r²SCAN", "program": "dft", "energy_above_hull_meV_per_atom": 173, "magnetic_order": "none"}, "notes_on_the_results": {"notes": ["The remaining notes are on the crystal's structure and ground state.", "Another structure of this formula, one from the Materials Project in space group P6_3/mmc, lies 66 meV per atom below the crystal."]}}